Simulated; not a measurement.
{"formula": "BaMg2Ge2", "space_group": "I4/mmm", "property": "vacancy", "of": {"defect": "Ba vacancy", "charge": 0}, "method": {"name": "r²SCAN supercell, relaxed in a fixed cell", "program": "dft", "known_error": "In 25 pure metals the vacancy's energy was 0.3 eV from the measured one on average and up to 1.1 eV off; no alloy or metallic compound was checked, and of magnetic compounds only two oxides, whose O vacancies were 0.3 and 0.9 eV too high."}, "notes": ["It is in a supercell of 50 atoms that repeats every 10.4 Å.", "Its cell was run without spin, so no moment was looked for.", "In the compound the chemical potential of Ba is at most its element's, and wherever it is lower, the vacancy costs less by as much."], "values": {"formation_energy_with_its_atom_put_in_its_element_eV": 2.87, "the_same_with_no_atom_moved_eV": 3.12, "element_as": "bcc Ba (space group Im-3m)", "change_of_net_moment_muB": null}, "structure": {"cell": {"a": 4.666, "c": 11.353}, "sites": [["Ba", "2a", 0, 0, 0], ["Mg", "4d", 0, 0.5, 0.25], ["Ge", "4e", 0, 0, 0.3839]], "relaxed_in": "r²SCAN", "starting_structure": "a measured one from the Crystallography Open Database"}, "ground_state": {"method": "r²SCAN", "program": "dft", "energy_above_hull_meV_per_atom": 0, "magnetic_order": "none"}, "notes_on_the_results": {"notes": ["Relaxing moves the nearest atoms: 8 Ge by 0.04 Å outwards; 8 Mg by 0.13 Å inwards.", "A learned potential (PET-OMat) gave DFT its first guess, and found no other low minimum by pushing the atoms around this vacancy."]}, "run_times": {"this_property": ["The learned potential PET-OMat, relaxations of a supercell with a vacancy (49 atoms, 1 defect position): 32 s on 16 vCPUs (AMD EPYC).", "r²SCAN relaxation in a fixed cell, 2 runs (18 k-points, 4 steps): 34 s (49 atoms) and 35 s (50 atoms) on 16 vCPUs (AMD EPYC).", "r²SCAN single point, 3 runs: from 22 s (49 atoms, 18 k-points) to 1.9 min (49 atoms, 150 k-points) on 16 vCPUs (AMD EPYC), summing to 2.8 min.", "r²SCAN single point (5 atoms, 180 k-points): 10 s on 4 vCPUs (AMD EPYC).", "Together these used 73 vCPU-minutes.", "Its runs, timed or not, include those on the perfect crystal, but not any shared ones behind its element's energy."]}}